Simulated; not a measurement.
{"formula": "Tl2Cu2HfS4", "space_group": "C2/m", "property": "Bader charges", "method": {"name": "r²SCAN, with Bader's analysis of the density", "program": "our DFT code", "known_error": "In our tests on over 100 crystals, our DFT code's and VASP's mean charges of an element differed by 0.01 e in the median, and by about 0.3 e at most, in perchlorates, where our DFT code's match a calculation with all the electrons."}, "notes": ["Sites are numbered by element in the order of the structure's list, and are given only where an element's atoms differ by 0.05 e or more.", "A Bader charge is not an oxidation state: in a salt it's usually smaller, and in an alloy it also counts how the atoms share the space.", "Our own script averages the atoms' charges, and gives any maximum of the density on a bond between two like atoms of a non-metal or metalloid to those atoms.", "The values leave out spin–orbit coupling.", "The remaining notes are on the crystal's structure and ground state.", "r²SCAN puts Cu's and Ag's filled d levels too high, so such a compound's gap is typically 0.6 to 1.1 eV too narrow, and can close."], "structure": {"cell": {"a": 13.848, "b": 3.763, "c": 7.702, "beta": 108.88}, "sites": [["Tl", "4i", 0.141, 0, 0.5722], ["Cu", "4i", 0.3189, 0, 0.0158], ["Hf", "2a", 0, 0, 0], ["S", "4i", 0.1935, 0, 0.1718], ["S", "4i", 0.4824, 0, 0.2172]], "relaxed_in": "r²SCAN", "starting_structure": "a calculated one, made by putting other elements into a structure from the Materials Project or the Crystallography Open Database and relaxing it with the learned potential PET-OMat"}, "values": {"mean_charges_e": {"Tl": 0.62, "Cu": 0.47, "Hf": 2.22, "S": -1.1}, "charges_of_unlike_sites_e": {"S1": -1.05, "S2": -1.15}, "mean_basin_volumes_Å3": {"Tl": 28.3, "Cu": 12.1, "Hf": 12.3, "S": 24.2}}, "ground_state": {"method": "r²SCAN", "program": "our DFT code", "energy_above_hull_meV_per_atom": 5, "magnetic_order": "none"}, "run_times": {"this_property": ["Our DFT code, r²SCAN single point with Bader charges (9 atoms, 200 k-points): 26 s on 4 vCPUs (Intel Xeon)."]}}